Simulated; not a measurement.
{"film": "amorphous Ga–Zn oxide (Ga:Zn = 1:1)", "defect": "an oxygen vacancy", "method": "Plane-wave PAW DFT in VASP 6.6.1, with the potentials In_d, Ga_d_GW, Zn, O and H, at 450 eV, in a periodic amorphous cell of about 72 metal atoms, made self-consistent at the one k-point (¼, ¼, ¼). Each run begins with a rough one in PBEsol, which in a charged cell gives a BRMIX warning, as it starts from neutral atoms. Every run is a single point at a structure that r²SCAN relaxed in our DFT code, in a cell that a learned potential had quenched. A defect's structure is a minimum from a search about one site. It needn't be the lowest there, nor its charge the stable one. The cell has one defect for about 100 O, and a uniform background cancels any charge. Its O are matched to the perfect film's by the least movement, which also names any vacant site, and a distance from the defect is from the nearest of that site and its H. r²SCAN and LAK are meta-GGAs, and HSE06 is a screened hybrid. A quadrupole coupling, as NMR sees it, is C_Q = eQV_zz/h, where V_zz is the largest principal value in size of the electric field gradient at the nucleus, with the atoms at rest and no spin. η is that tensor's asymmetry, from 0 to 1, and near 1 the sign of C_Q means little. Q is 2.85783 for ²H, −25.58 for ¹⁷O, 772 for ¹¹⁵In, 107 for ⁷¹Ga and 122 for ⁶⁷Zn, in mb (Pyykkö, Mol. Phys. 116, 1328, 2018), the last good to 8%. The cores are frozen, so their polarisation is left out. The atoms described are any H, any hydroxyl's O, the nearest metal to any H on metal and, where electrons are trapped, the nearby metal or pair of metals whose spheres gain most s electrons in r²SCAN. Beside an H, those must also match the metals that hold the electrons in our DFT code. If that leaves no O or no metal, the most changed one is added, which is that within 4 Å whose 1s level the defect moves most, up or down. In, Ga and Zn count as bonded to O within 2.65, 2.35 and 2.5 Å, and to H within 2.45, 2.2 and 2.25, and H to O within 1.3.", "film's_making": "The film is modelled by 8 cubic, periodic and stoichiometric cells of 162 atoms, with no surface and no hydrogen of their own. A learned potential cooled each from a melt, at 10 K/ps from 1,900 to 700 K, at no pressure. r²SCAN relaxed the cells to zero pressure, though a cube keeps a shear stress of about 1 GPa, and aged them: it put a vacancy (neutral, and +2) or a proton at each O, or a hydride beside each metal atom, relaxed, undid that and relaxed again, and kept any form that was over 0.04 eV lower with no O–O or metal–metal bond. A wider search can still find lower ones. A sputtered or ALD film isn't made so, and its structure may differ.", "known_errors": "Against PySCF's r²SCAN with all electrons in 11 small molecules, the gradients at In, Ga and Zn were on average 10 to 12% too small with the usual potentials, and 2 to 4% with semicore ones, which free the next s and p shells. With either they were about 4% too small at O, and 3% too large at H. In four cells of amorphous InGaZnO₄, semicore potentials raised In's by 10%, Ga's by 9% and Zn's by 4%. No value here is corrected for that. In five defects' cells with the usual potentials, a cutoff of 600 eV or four k-points moved an element's in r²SCAN by under 1% on average. No larger cell was tried, and no second code has repeated a film.", "lab_check": "Against seven measured couplings of Zn, Ga and O in crystalline oxides and hydroxides, r²SCAN's median miss was 20%, which misses our bar of 15%, LAK's 20% and HSE06's 18%. r²SCAN's were 20 to 26% too small at three Ga, 43% at the one Zn, and up to 17% too large at three O. With semicore potentials, which we tried afterwards, its median miss was 18%. We found none at In or H, or in a film.", "series": "Quadrupole couplings: oxygen vacancies in amorphous Ga–Zn oxide (Ga:Zn = 1:1)", "cell": {"name": "cell 3, site 80", "atoms_with_no_defect": "Ga36 Zn36 O90", "side_Å": 12.71, "film's_density_g/cm³": 5.17}, "charge": "0", "metals_about_the_vacant_site_in_the_perfect_film": "Ga2Zn", "atoms_within_4_Å_of_the_defect_or_described_below,_by_their_numbers_in_this_cell,_xyz_in_Å": "the vacant site: 0.00 0.00 0.00; Ga 8: 0.59 -0.50 -1.28; Ga 24: 0.69 -0.58 1.35; Zn 39: -2.12 0.77 0.12; O 157: -2.35 -1.22 0.64; O 76: -0.57 -0.63 2.71; O 83: 1.46 0.96 -2.24; O 101: -0.63 -0.84 -2.69; O 125: 1.50 -2.18 -1.42; O 102: 2.01 0.40 2.23; O 143: 0.88 -2.49 1.49; O 115: -1.76 1.79 1.74; O 118: -1.66 2.24 -1.35; Zn 55: 0.20 2.58 -1.97; O 100: 1.37 3.05 -0.58; Ga 23: 0.99 -3.44 -0.13; O 111: 3.57 0.40 -0.55; Ga 30: -1.20 0.96 3.31; Zn 67: -2.48 -0.95 -2.54; Ga 33: 2.98 2.13 -0.91; Zn 71: -1.96 -3.23 0.77; Zn 53: -2.61 -1.35 2.62; Zn 52: 3.66 0.78 1.41", "nuclei": [{"nucleus": "¹⁷O of atom 157", "is": "the most changed O within 4 Å", "neighbours_(and_how_many_O_each_metal_has)": "Ga at 1.91 Å (5 O), Zn at 2.01 Å (5 O), Zn at 2.06 Å (4 O), Zn at 2.07 Å (4 O)", "from_the_defect_Å": 2.72, "in_the_perfect_film": "Ga at 1.88 Å (5 O), Zn at 1.96 Å (5 O), Zn at 2.00 Å (4 O), Zn at 2.13 Å (5 O)", "moved_from_there_Å": 0.16, "in_the_perfect_film_in_r²SCAN": {"C_Q_MHz": -1.71, "η": 0.85}, "C_Q_MHz": {"r²SCAN": -2.32, "LAK": -2.21, "HSE06": -2.32}, "η": {"r²SCAN": 0.67, "LAK": 0.67, "HSE06": 0.73}}, {"nucleus": "⁷¹Ga of atom 8", "is": "a metal with a share of the trapped electrons", "neighbours": "O at 1.89, 1.92 and 1.96 Å; nearest metal Ga at 2.63 Å", "from_the_defect_Å": 1.49, "in_the_perfect_film": "O at 1.82, 1.83, 1.86 and 1.87 Å; nearest metal Ga at 3.13 Å", "moved_from_there_Å": 0.37, "s_electrons_gained_in_r²SCAN": 0.09, "in_the_perfect_film_in_r²SCAN": {"C_Q_MHz": 12.3, "η": 0.94}, "C_Q_MHz": {"r²SCAN": -20.7, "LAK": -22.0, "HSE06": -21.9}, "η": {"r²SCAN": 0.67, "LAK": 0.61, "HSE06": 0.63}}, {"nucleus": "⁷¹Ga of atom 24", "is": "a metal with a share of the trapped electrons", "neighbours": "O at 1.86, 1.87 and 1.92 Å; nearest metal Ga at 2.63 Å", "from_the_defect_Å": 1.62, "in_the_perfect_film": "O at 1.83, 1.83, 1.86 and 1.88 Å; nearest metal Ga at 3.04 Å", "moved_from_there_Å": 0.28, "s_electrons_gained_in_r²SCAN": 0.07, "in_the_perfect_film_in_r²SCAN": {"C_Q_MHz": 12.2, "η": 0.31}, "C_Q_MHz": {"r²SCAN": 17.1, "LAK": 17.6, "HSE06": 17.9}, "η": {"r²SCAN": 0.54, "LAK": 0.62, "HSE06": 0.54}}], "other_atoms_within_4_Å": {"columns": "the atom (and its neighbours), its distance from the defect in Å, C_Q in MHz in the perfect film in r²SCAN, the same here in r²SCAN, LAK and HSE06, and η here in r²SCAN", "rows": ["Zn 39 (4 O, was 5 O) 2.26 -9.5 22.1 22.6 22.3 0.65", "O 76 (Ga2Zn) 2.84 3.91 4.01 3.74 4.17 0.54", "O 83 (Ga3Zn, was Ga2Zn) 2.85 3.64 -3.59 -3.44 -3.71 0.67", "O 101 (GaZn2) 2.89 5.83 5.88 5.44 6.08 0.52", "O 125 (Ga3) 3.00 6.30 5.88 5.49 6.09 0.37", "O 102 (GaZn2) 3.03 6.11 5.86 5.46 6.03 0.60", "O 143 (Ga3) 3.03 5.30 4.98 4.60 5.17 0.47", "O 115 (Ga2Zn) 3.06 4.36 4.31 3.99 4.49 0.56", "O 118 (GaZn3) 3.10 -2.45 -2.11 -2.05 -2.22 0.60", "Zn 55 (4 O) 3.26 16.4 18.1 18.3 18.5 0.14", "O 100 (GaZn2) 3.40 4.93 4.41 4.04 4.62 0.91", "Ga 23 (4 O) 3.58 -12.2 11.1 10.9 11.5 0.89", "O 111 (Ga2Zn) 3.64 -4.92 -4.83 -4.60 -5.03 0.57", "Ga 30 (4 O) 3.65 16.2 15.9 16.0 16.7 0.56", "Zn 67 (3 O) 3.67 53.0 55.9 56.8 56.2 0.28", "Ga 33 (5 O, was 4 O) 3.77 -20.2 -18.3 -18.5 -18.9 0.73", "Zn 71 (4 O) 3.86 18.2 -19.3 -19.5 -20.1 0.72", "Zn 53 (5 O) 3.94 -12.9 -9.7 -9.9 -10.0 0.81", "Zn 52 (4 O) 4.00 -22.5 -22.1 -22.1 -23.0 0.52"]}, "run_times": ["r²SCAN ground state, with core levels and field gradients, in VASP, 2 runs (161 to 162 atoms): 385 to 600 s each on 16 vCPUs (AMD EPYC, Intel Xeon).", "LAK ground state, with core levels and field gradients, in VASP (161 atoms): 662 s on 16 vCPUs (AMD EPYC).", "HSE06 ground state, with core levels and field gradients, in VASP (161 atoms): 3,544 s on 16 vCPUs (AMD EPYC)."]}